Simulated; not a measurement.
{"formula": "KNaRu2O8", "space_group": "C2/m", "property": "band gap", "method": {"name": "HSE06, without phonons or spin–orbit coupling", "program": "dft", "known_error": "In our one test on a magnet of a 4d or 5d metal HSE06's gap was about 2 eV wider than the measured one, and in 44 magnetic insulators of 3d metals it missed by 0.7 eV on average."}, "notes": ["Whether the gap is direct is judged in the zone of the magnetic cell, which is twice as large as the crystal's primitive cell and folds its bands.", "An atomic sphere holds only a third to three quarters of a 4d or 5d ion's spin.", "The remaining notes are on the crystal's structure and ground state.", "Without a U, r²SCAN can turn an insulating oxide or halide with moments into a metal.", "r²SCAN can give a metal moments that are too large, or that the real one lacks, and can choose the wrong order."], "caution": "Some of these results are doubtful; see the notes after them.", "values": {"band_gap_eV": 1.13, "gap_type": "indirect", "least_direct_gap_eV": 1.19, "sizes_of_the_largest_moments_within_atomic_spheres_μB": {"Ru": 0.39, "O": 0.12}}, "structure": {"cell": {"a": 10.559, "b": 5.719, "c": 6.726, "beta": 111.09}, "sites": [["K", "2a", 0, 0, 0], ["Na", "2d", 0, 0.5, 0.5], ["Ru", "4i", 0.2151, 0, 0.6866], ["O", "4i", 0.1608, 0, 0.4122], ["O", "4i", 0.3896, 0, 0.783], ["O", "8j", 0.1473, 0.2419, 0.7653]], "relaxed_in": "r²SCAN", "starting_structure": "a calculated one from the Alexandria database"}, "ground_state": {"method": "r²SCAN", "program": "dft", "energy_above_hull_meV_per_atom": 44, "band_gap_eV": 0.0, "magnetic_order": "antiferromagnetic", "kind_of_order_is_decided_in_this_method": false}, "notes_on_the_results": {"notes": ["HSE06 can hold up moments and open a false gap in a compound of a 4d or 5d metal that is really a metal, as many ruthenates and molybdates are.", "The structure was relaxed as a metal's, since r²SCAN leaves it no gap.", "The remaining notes are on the crystal's structure and ground state.", "The magnetic order is undecided, since the lowest states are too close to rank with confidence.", "The ground state leaves out spin–orbit coupling, which is strong on Ru, and can change or remove the moments, and with them the order and any gap."]}, "run_times": {"this_property": ["HSE06 single point with band energies, 2 runs (24 atoms, 36 k-points, spin-polarised): 1.7 min (bands at 8 k-points) and 2.1 min (bands at 5 k-points) on 16 vCPUs (Intel Xeon)."]}}